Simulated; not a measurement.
{"formula": "Rb2TcI6", "space_group": "Fm-3m", "property": "magnetic ordering temperature, exchange couplings and magnons", "method": {"name": "r²SCAN+rVV10 fit to collinear orders' energies, with a classical Monte Carlo", "program": "The DFT code and UppASD 6.0.2", "known_error": "On insulators in our tests, it came within a quarter of the measured ordering temperature for 8 of 17, and was mostly too high."}, "notes": ["The couplings are from the energies of collinear orders, with the relaxed crystal held. 8 runs were made, in cells of up to 36 atoms. The k-meshes have 9 to 18 points. The order's distortion, which is averaged out of the structure, is left out of these runs too. It lowers the calculated order, so the model can understate that order's stability and its ordering temperature.", "The Curie–Weiss temperature is much rougher than an ordering temperature, and can have the wrong sign where couplings compete.", "A coupling's neighbours are the number of such pairs that an atom of its first site has, on average.", "With the same couplings, quantum spins S would have mean-field and Curie–Weiss temperatures (S + 1)/S times as large as these classical ones.", "The values leave out spin–orbit coupling.", "The remaining notes are on the crystal's structure and ground state.", "Without a U, the gap in r²SCAN+rVV10 of a compound with moments on an open d shell can be several times too narrow.", "With spin–orbit coupling a gap in r²SCAN+rVV10 is usually too narrow, so it needn't be nearer the real one than the gap without.", "r²SCAN+rVV10 can choose the wrong magnetic order, or give one to a crystal that really has none."], "caution": "Some of these results are doubtful; see the notes after them.", "values": {"neel_temperature_K": null, "mean_field_temperature_K": 32, "curie_weiss_temperature_K": -95, "model_keeps_the_order": true, "magnon_bandwidth_meV": 11, "fastest_magnon_speed_km_per_s": 9.3, "mean_spins_with_what_they_induce_μB": {"Tc": 3.0}, "chief_couplings": [{"pair": "Tc–Tc", "distance_Å": 7.96, "neighbours": 12, "spins": "67% opposed", "J_meV": -2.05}]}, "structure": {"cell": {"a": 11.253}, "sites": [["Rb", "8c", 0.25, 0.25, 0.25], ["Tc", "4a", 0, 0, 0], ["I", "24e", 0.2432, 0, 0]], "relaxed_in": "r²SCAN+rVV10", "starting_structure": "a calculated one from the Materials Project"}, "ground_state": {"method": "r²SCAN+rVV10", "program": "dft", "energy_above_hull_meV_per_atom": 0, "magnetic_order": "antiferromagnetic"}, "notes_on_the_results": {"notes": ["They are fitted to E = −Σ J e·e over pairs of unit vectors, so a positive J favours parallel spins. There is 1 coupling, out to 8.0 Å, which takes in those of longer bonds. The fit misses the energies by 0.36 meV per spin, where those energies span 16 meV per spin. So large a misfit could hide weak couplings that matter, so the results are rough.", "All of one atom's couplings add up to: Tc +8.21 meV. In such a sum each counts as positive where it favours this order. In the model, parallel spins lie 16 meV per spin above this order, with the structure held.", "In the model this order is stable against every small turn, so no spiral, canting or other order lies lower.", "In a classical Monte Carlo (UppASD) it orders at 11 K, against 32 K in mean field. In two directions or three the order has next to no stiffness against a slow twist, since its couplings are weak there, or cancel. The Monte Carlo's figure then rests on what little holds the order together, and on the shape of the sample that was simulated, so it isn't given as a value. Whether and where the real crystal orders would also depend on quantum fluctuations and on the anisotropy, which is left out.", "The magnons are from linear spin-wave theory without anisotropy. The long waves' speed in the slowest direction couldn't be settled.", "The remaining notes are on the crystal's structure and ground state.", "In its magnetic order, a distortion strains the crystal by up to 0.2%, which is averaged out in the structure that is given.", "The ground state's band edges weren't searched for again with spin–orbit coupling, so its gap with that may be too wide."]}, "run_times": {"this_property": ["r²SCAN+rVV10 single point, 4 runs (18 atoms, spin-polarised): from 31 s (16 k-points) to 47 s (18 k-points) on 4 vCPUs (Intel Xeon), summing to 2.5 min.", "r²SCAN+rVV10 single point, 4 runs (36 atoms, 9 k-points, spin-polarised): 15 to 23 s each on 16 vCPUs (Intel Xeon), summing to 76 s.", "UppASD, classical Heisenberg Monte Carlo temperature scan with the model's ground state and spin waves (2 spins and 12 couplings per cell, supercells of some thousands of spins): 19 s on 16 vCPUs (AMD EPYC).", "Together these used 35 vCPU-minutes."]}}